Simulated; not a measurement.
{"formula": "Ag2Cr2SbS6", "space_group": "C2/m", "property": "band gap and magnetic moments under pressure", "method": {"name": "r²SCAN, from cells of slightly less and more volume with the shape and atoms relaxed, at 0 K", "program": "dft", "known_error": "In our tests of r²SCAN on nine mostly stiff crystals without moments, the gap's dE/d ln V was on average 1.0 eV from the measured one and its dE/dP 7 meV per GPa, though a soft crystal's error per GPa can be many times that, and those tests say nothing of a magnet's slopes."}, "notes": ["The slopes leave out spin–orbit coupling, which can change them.", "The remaining notes are on the crystal's structure and ground state.", "r²SCAN can choose the wrong magnetic order, or give one to a crystal that really has none."], "caution": "Some of these results are doubtful; see the notes after them.", "values": {"gap_slope_with_pressure_meV_per_GPa": -17.8, "gap_slope_with_log_volume_eV": 0.9, "least_direct_gap_slope_with_log_volume_eV": -0.17, "log_moment_slope_with_log_volume": 0.56, "hydrostatic_bulk_modulus_GPa": 50.4}, "structure": {"cell": {"a": 6.295, "b": 10.868, "c": 7.588, "beta": 105.7}, "sites": [["Ag", "4g", 0, 0.1767, 0], ["Cr", "4h", 0, 0.3398, 0.5], ["Sb", "2c", 0, 0, 0.5], ["S", "4i", 0.4135, 0, 0.6821], ["S", "8j", 0.1228, 0.1801, 0.3216]], "relaxed_in": "r²SCAN", "starting_structure": "a calculated one from the Alexandria database"}, "ground_state": {"method": "r²SCAN", "program": "dft", "energy_above_hull_meV_per_atom": 49, "band_gap_eV": 0.57, "band_gap_with_spin_orbit_eV": 0.57, "magnetic_order": "antiferromagnetic"}, "notes_on_the_results": {"notes": ["With 2% less and more volume (steps of 0.02 in ln V), and the shape and atoms relaxed, in the same magnetic order, the pressure changes by +0.88 and −1.13 GPa, which is a bulk modulus of 50.4 GPa. Each 1% of volume changes a by 0.30%, b by 0.39% and c by 0.81%, and the angles too.", "The r²SCAN gap changes by −17 meV when squeezed and by +19 meV when stretched, so dE/d ln V is 0.90 eV and dE/dP is −17.8 meV per GPa.", "The least direct gap changes by +4 meV when squeezed and by −3 meV when stretched, so its dE/d ln V is −0.17 eV and its dE/dP is 3.3 meV per GPa.", "The integral of the spin density's size, which is 0.65 μB per atom, changes by −1.09% when squeezed and by +1.17% when stretched, so d ln m/d ln V is 0.56.", "Its elastic constants didn't settle whether the structure is mechanically stable, and these results are for it with its symmetry kept.", "A slope of under 1 eV in the volume is within the method's error, so even its sign is unsure.", "The remaining notes are on the crystal's structure and ground state.", "Without a U, the gap in r²SCAN of a compound with moments on an open d shell can be several times too narrow."]}, "run_times": {"this_property": ["r²SCAN relaxation in a fixed cell, 9 runs (22 atoms, 80 k-points, spin-polarised): from 52 s (3 steps) to 97 s (5 steps) on 16 vCPUs (AMD EPYC), summing to 11 min.", "r²SCAN single point with band energies, 3 runs (22 atoms, 80 k-points, bands at 50 k-points, spin-polarised): 39 to 43 s each on 16 vCPUs (AMD EPYC), summing to 2.1 min.", "Together these used 3.4 vCPU-hours."]}}